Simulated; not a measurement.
{"series": "Responses to fields and strains: ZrO2 with 2 uncompensated anion vacancies, in a cell of 32 formula units, as a (111) film", "what_changes": "the strain", "about": "These values are gathered from the members' own records, and the series may have further members that aren't given here. A pair of members is compared in the methods that have both. The methods disagree on it if two put it in opposite orders, each by more than any stated margin, and it's otherwise too close to tell if one is within that margin. Signs are counted likewise. A percentage is null where the mean size is within the margin. Agreement between methods doesn't show that they're right.", "quantities": [{"quantity": "the polar phase's static permittivity normal to the film", "methods_and_checks": ["DFT, for one domain at 0 K, from structures that the learned potential PET-MAD proposed. Each functional has its own relaxations. Against measurements, the static permittivity of stress-free cells in r²SCAN+rVV10 had errors of −31 to +145% (8 values) in HfO2 and its alloys and −11 to +27% (6 values) in ZrO2 and its alloys."], "members": [{"member": "-2%", "r²SCAN+rVV10": 25.2, "r²SCAN": 25.9, "PBEsol": 26.4, "LDA": 24.8}, {"member": "0%", "r²SCAN+rVV10": 25.2, "r²SCAN": 25.9, "PBEsol": 26.5, "LDA": 24.8}, {"member": "2%", "r²SCAN+rVV10": 26.3, "r²SCAN": 27.2, "PBEsol": 27.6, "LDA": 25.9}], "agreement": {"margin": 0.3, "all methods": {"on_each_member's_sign": {"agree": 3, "disagree": 0}, "on_each_pair's_order": {"agree": 2, "disagree": 0, "too_close_to_tell": 1}}, "r²SCAN against r²SCAN+rVV10": {"on_each_member's_sign": {"agree": 3, "disagree": 0}, "on_each_pair's_order": {"agree": 2, "disagree": 0, "too_close_to_tell": 1}, "mean_difference": 0.767, "mean_absolute_difference_as_percent_of_the_mean_size": 3.0, "mean_absolute_difference_in_changes_between_members_as_percent_of_their_mean_size": 18.2}, "PBEsol against r²SCAN+rVV10": {"on_each_member's_sign": {"agree": 3, "disagree": 0}, "on_each_pair's_order": {"agree": 2, "disagree": 0, "too_close_to_tell": 1}, "mean_difference": 1.27, "mean_absolute_difference_as_percent_of_the_mean_size": 5.0, "mean_absolute_difference_in_changes_between_members_as_percent_of_their_mean_size": 9.1}, "LDA against r²SCAN+rVV10": {"on_each_member's_sign": {"agree": 3, "disagree": 0}, "on_each_pair's_order": {"agree": 2, "disagree": 0, "too_close_to_tell": 1}, "mean_difference": -0.4, "mean_absolute_difference_as_percent_of_the_mean_size": 1.6, "mean_absolute_difference_in_changes_between_members_as_percent_of_their_mean_size": 0.0}}}, {"quantity": "the polar phase's e33, in C/m²", "methods_and_checks": ["DFT, for one domain at 0 K, from structures that the learned potential PET-MAD proposed. Each functional has its own relaxations. Signs are for an axis along the polarisation, as counted from the fluorite structure. This quantity wasn't checked against measurements in HfO2 or ZrO2."], "members": [{"member": "-2%", "r²SCAN+rVV10": -2.7, "r²SCAN": -2.36, "PBEsol": -2.54, "LDA": -2.94}, {"member": "0%", "r²SCAN+rVV10": -2.02, "r²SCAN": -1.81, "PBEsol": -1.92, "LDA": -2.17}, {"member": "2%", "r²SCAN+rVV10": -1.93, "r²SCAN": -1.86, "PBEsol": -1.82, "LDA": -1.94}], "agreement": {"margin": 0.015, "all methods": {"on_each_member's_sign": {"agree": 3, "disagree": 0}, "on_each_pair's_order": {"agree": 2, "disagree": 1}}, "r²SCAN against r²SCAN+rVV10": {"on_each_member's_sign": {"agree": 3, "disagree": 0}, "on_each_pair's_order": {"agree": 2, "disagree": 1}, "mean_difference": 0.207, "mean_absolute_difference_as_percent_of_the_mean_size": 9.3, "mean_absolute_difference_in_changes_between_members_as_percent_of_their_mean_size": 35.1}, "PBEsol against r²SCAN+rVV10": {"on_each_member's_sign": {"agree": 3, "disagree": 0}, "on_each_pair's_order": {"agree": 3, "disagree": 0}, "mean_difference": 0.123, "mean_absolute_difference_as_percent_of_the_mean_size": 5.6, "mean_absolute_difference_in_changes_between_members_as_percent_of_their_mean_size": 7.8}, "LDA against r²SCAN+rVV10": {"on_each_member's_sign": {"agree": 3, "disagree": 0}, "on_each_pair's_order": {"agree": 3, "disagree": 0}, "mean_difference": -0.133, "mean_absolute_difference_as_percent_of_the_mean_size": 6.0, "mean_absolute_difference_in_changes_between_members_as_percent_of_their_mean_size": 29.9}}}, {"quantity": "the polar phase's d33 with its plane clamped, in pm/V", "methods_and_checks": ["DFT, for one domain at 0 K, from structures that the learned potential PET-MAD proposed. Each functional has its own relaxations. Signs are for an axis along the polarisation, as counted from the fluorite structure. This quantity wasn't checked against measurements in HfO2 or ZrO2."], "members": [{"member": "-2%", "r²SCAN+rVV10": -3.39, "r²SCAN": -3.41, "PBEsol": -3.26, "LDA": -3.25}, {"member": "0%", "r²SCAN+rVV10": -2.19, "r²SCAN": -2.22, "PBEsol": -2.04, "LDA": -1.91}, {"member": "2%", "r²SCAN+rVV10": -0.93, "r²SCAN": -0.9, "PBEsol": -0.72, "LDA": -0.53}], "agreement": {"margin": 0.05, "all methods": {"on_each_member's_sign": {"agree": 3, "disagree": 0}, "on_each_pair's_order": {"agree": 3, "disagree": 0}}, "r²SCAN against r²SCAN+rVV10": {"on_each_member's_sign": {"agree": 3, "disagree": 0}, "on_each_pair's_order": {"agree": 3, "disagree": 0}, "mean_difference": -0.00667, "mean_absolute_difference_as_percent_of_the_mean_size": 1.2, "mean_absolute_difference_in_changes_between_members_as_percent_of_their_mean_size": 2.4}, "PBEsol against r²SCAN+rVV10": {"on_each_member's_sign": {"agree": 3, "disagree": 0}, "on_each_pair's_order": {"agree": 3, "disagree": 0}, "mean_difference": 0.163, "mean_absolute_difference_as_percent_of_the_mean_size": 7.5, "mean_absolute_difference_in_changes_between_members_as_percent_of_their_mean_size": 3.3}, "LDA against r²SCAN+rVV10": {"on_each_member's_sign": {"agree": 3, "disagree": 0}, "on_each_pair's_order": {"agree": 3, "disagree": 0}, "mean_difference": 0.273, "mean_absolute_difference_as_percent_of_the_mean_size": 12.6, "mean_absolute_difference_in_changes_between_members_as_percent_of_their_mean_size": 10.6}}}, {"quantity": "the tetragonal phase's static permittivity normal to the film, with its fourfold axis at about 55° to the film's normal", "methods_and_checks": ["DFT, for one domain at 0 K, from structures that the learned potential PET-MAD proposed. Each functional has its own relaxations. Against measurements, the static permittivity of stress-free cells in r²SCAN+rVV10 had errors of −31 to +145% (8 values) in HfO2 and its alloys and −11 to +27% (6 values) in ZrO2 and its alloys."], "members": [{"member": "-2%", "r²SCAN+rVV10": 36.5, "PBEsol": 38.9, "LDA": 38.9}, {"member": "0%", "r²SCAN+rVV10": 50.6, "r²SCAN": 57.3, "PBEsol": 53.6, "LDA": 42.1}, {"member": "2%", "note": "In r²SCAN and PBEsol the tetragonal cell has distorted with the cell's own period, and only 42 to 46% of the Hf and Zr that could have eight bonds keep them. That can halve its permittivity. The other methods are in a less distorted form. The tetragonal phase's atoms moved further after its cell was relaxed, which leaves a stress of 0.4 GPa in PBEsol.", "r²SCAN+rVV10": 31.9, "r²SCAN": 31.7, "PBEsol": 30.8, "LDA": 31.0}], "agreement": {"margin": 0.4, "all methods": {"on_each_member's_sign": {"agree": 3, "disagree": 0}, "on_each_pair's_order": {"agree": 3, "disagree": 0}}, "PBEsol against r²SCAN+rVV10": {"on_each_member's_sign": {"agree": 3, "disagree": 0}, "on_each_pair's_order": {"agree": 3, "disagree": 0}, "mean_difference": 1.43, "mean_absolute_difference_as_percent_of_the_mean_size": 5.5, "mean_absolute_difference_in_changes_between_members_as_percent_of_their_mean_size": 21.9}, "LDA against r²SCAN+rVV10": {"on_each_member's_sign": {"agree": 3, "disagree": 0}, "on_each_pair's_order": {"agree": 3, "disagree": 0}, "mean_difference": -2.33, "mean_absolute_difference_as_percent_of_the_mean_size": 9.9, "mean_absolute_difference_in_changes_between_members_as_percent_of_their_mean_size": 58.3}, "r²SCAN against r²SCAN+rVV10": {"on_each_member's_sign": {"agree": 2, "disagree": 0}, "on_each_pair's_order": {"agree": 1, "disagree": 0}, "mean_difference": 3.25, "mean_absolute_difference_as_percent_of_the_mean_size": 8.4, "mean_absolute_difference_in_changes_between_members_as_percent_of_their_mean_size": 36.9}}}]}